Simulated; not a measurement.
{"formula": "In2O3", "space_group": "Ia-3", "property": "point defect", "of": {"defect": "Hf on In's site", "site": ["In", "24d", 0.2839, 0, 0.25]}, "method": {"name": "HSE06 supercell at one k-point, with the atoms relaxed from where r²SCAN left them after a search in PBEsol, and corrected for its size, with r²SCAN's changes of energy in a larger supercell of 160 atoms", "program": "VASP 6.6.1, with our DFT code for the band gap and the permittivities, and pydefect 0.10.1 for the correction", "known_error": "Twenty donors' levels were 0.13 eV from measured ones on average, but the eight deeper than 0.1 eV were 0.3 off and the worst 1.2; those tests had no larger supercell and no relaxation in the hybrid. This method failed a later check on impurities of many sorts, though it would have passed without the cases in Ge. It missed 11 of 52 measured levels, and we allowed at most a fifth. With each missed one put at a band edge, it was off by 17% of the gap on average, and a guess of mid-gap by 24%. That leaves out 54 more, which it hadn't settled or hadn't been run for. Of the 33 in hosts other than Ge it missed 2, and was off by 9%, against that guess's 24%."}, "notes": ["Only the nearest neighbours are listed, so longer bonds may be left out. An element's sites are numbered in the order in which the structure lists them.", "Spin–orbit coupling is left out, though it is strong in the 5d shell of Hf, so any level or spin that involves that shell is less sure.", "The remaining notes are on the crystal's structure and ground state.", "The gap of an oxide of Zn, Cd, In or tetravalent Sn in r²SCAN is often half the real one."], "caution": "Some of these results are doubtful; see the notes after them.", "values": {"host_band_gap_eV": 2.6, "stable_charges": [1, 0], "further_charges_may_be_stable": true, "transition_levels": [{"charges": "+1/0", "above_valence_band_eV": 2.57, "below_conduction_band_eV": 0.03, "kind": "shallow donor"}]}, "structure": {"cell": {"a": 10.158}, "sites": [["In", "8a", 0, 0, 0], ["In", "24d", 0.2839, 0, 0.25], ["O", "48e", 0.0954, 0.1402, 0.6321]], "relaxed_in": "r²SCAN", "starting_structure": "a measured one from the Crystallography Open Database"}, "ground_state": {"method": "r²SCAN", "program": "our DFT code", "energy_above_hull_meV_per_atom": 0, "magnetic_order": "none"}, "notes_on_the_results": {"notes": ["Charges from +1 to −1 were calculated, in a supercell of 80 atoms whose images lie 10.2 Å apart. There, at one mean-value k-point, away from Γ, VASP relaxed 22 defect structures with PBEsol, and then, with r²SCAN, the best at each charge that the defect held. A relaxation stops, often at its first step in the second functional, once it is predicted to gain under 4 meV more in the first or 8 meV in the second, and that gain is counted. One that runs out of steps may have up to 50 meV left. The size correction (after Kumagai and Oba) uses a static permittivity of 10.5. Each of two sites of In had its own search through the charges. The numbers here are for the site In2, on which the defect costs least in r²SCAN, to within 0.05 eV, at a charge of +1.", "VASP then relaxed the perfect cell and two of the defect's structures in HSE06, on the same lattice. The perfect cell's atoms hardly moved. The valence-band top is the perfect cell's highest level, moved by r²SCAN's step from its k-point to the true top, and the gap of 2.6 eV is HSE06's by our DFT code.", "With r²SCAN, VASP also relaxed the states that are stable or nearly so in a larger supercell, of 160 atoms whose images lie 14.4 Å apart, and corrected them likewise. That changed their energies by −0.02 eV at +1. HSE06 wasn't run in that cell, and its energies at those charges are given the same changes.", "As the Fermi level rises through the gap, the defect's charge goes from +1 to 0. (+1/0) is shallow: no deeper state of its electron was found, and a hydrogen-like model with a calculated band mass of 0.21 free-electron masses binds it by roughly 0.026 eV. No negative state was found to be stable in the gap.", "Counting from the valence-band top, the study from r²SCAN's energies, in the same gap, has (+1/0) shallow, about 0.026 eV from the conduction-band bottom by a hydrogen-like model.", "At a charge of +1, it has 6 O at 2.05 to 2.17 Å, where In had 6 O at 2.14 to 2.22 Å.", "In HSE06 some of the charge is in a band at a charge of 0, so that state is left out.", "The defect's own relaxation in HSE06 gained 0.00 eV at +1.", "Where Hf has a partly filled d or f shell, its levels are less sure, since its starting structures and spins come from semilocal functionals, and a hybrid too can misplace such a shell. At a charge of −1 the extra electrons spread widely from each of the search's usual starting structures that settled in PBEsol, whose conduction band lies too low. So four distorted starting structures were relaxed again at a k-point where that band lies 1.64 eV higher. None gave a settled structure with those electrons localised in the gap. A DX centre isn't ruled out.", "The levels on the other site are only for information, and are from r²SCAN's energies in the first supercell, counted from HSE06's valence-band top. On In1 it costs 0.14 eV more in mid-gap, and has (+1/0) shallow, about 0.026 eV from the conduction-band bottom by a hydrogen-like model.", "These further numbers aren't settled. A state at a charge of 0 isn't counted, since some of the charge is in a band. If it is counted, then by HSE06's own states, at +1 and 0, (+1/0) lies 0.68 eV inside the conduction band. The energy of so spread an electron depends on the cell. At its one k-point, the perfect crystal's lowest empty level lies 0.94 eV above the conduction-band bottom, and the electron gains up to 0.12 eV by exchange with itself.", "A shallow level's depth isn't the hybrid's own, since the model takes its mass and permittivity from the study in r²SCAN. HSE06 often makes so wide a gap too narrow, by a few tenths of an eV or, in the widest, by over 2 eV, so levels may lie further from one edge or both than is given, and one just inside the true gap may be missed.", "The functionals r²SCAN and HSE06 agree that this defect can turn positive (a donor level), and that it is stable at a charge of +1 and 0. A level counts here however deep it is, and needn't dope the crystal. Further charges may be stable in each. The one level that can be compared is (+1/0): r²SCAN and HSE06 make it shallow by the same hydrogen-like model, and differ by under 1% of the gap. These results aren't independent: the hybrid starts from r²SCAN's structures and spins and tries no other charge, and r²SCAN takes HSE06's band edges. The defect wasn't calculated in DD-RSH-CAM.", "Across a series of dopants on In's site in this crystal, r²SCAN and HSE06 mostly agree on the trend of the levels that both give as values. Among 13 dopants, 40 pairs of those levels have the same charges and lie at least 5% of the gap apart in some functional, and both put 38 of these pairs in the same order. That leaves out any level that one of them doesn't settle, on which they may agree less. On whether a dopant can turn positive, negative, both or neither anywhere in the gap, they agree for 12 of the 14 whose stable charges both give. DD-RSH-CAM has too few of those levels to be compared."]}, "run_times": {"this_property": ["Our DFT code, r²SCAN single point (40 atoms, 3×3×3 k-mesh): 7 s on 4 vCPUs (AMD EPYC).", "Our DFT code, HSE06 single point with band energies (40 atoms, 3×3×3 k-mesh, bands at 4 k-points): 1.7 min on 32 vCPUs (AMD EPYC).", "Our DFT code, r²SCAN single point with band energies (40 atoms, 32 k-points, bands at 4 k-points): 18 s on 4 vCPUs (AMD EPYC).", "Our DFT code, r²SCAN DFPT Γ-point phonons, permittivity and Born charges with their ground state (40 atoms, 3×3×3 k-mesh, further k-points of its own for the field's response): 2.6 min on 16 vCPUs (AMD EPYC).", "pydefect, finite-size charge corrections, 22 runs: 1 to 3 s each on 4 vCPUs (AMD EPYC), summing to 46 s.", "Its runs, timed or not, include those on the perfect crystal, and the semilocal search for the defect's structures."]}}